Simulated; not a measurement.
{"material": "amorphous Al₄₀Mg₃₁Si₂₉ oxide", "nominal_atomic_percent": {"Al": 16.06, "Mg": 12.45, "O": 59.84, "Si": 11.65}, "how_its_cells_were_made": "The learned potential PET-MAD-S 1.6 cooled 6 melts of about 100 atoms (starting temperature 3600 to 4200 K) at 80 to 91 K/ps, with its pressure corrected to DFT's, to 45% of their starting temperature, and then to 300 K in a few ps. VASP, in r²SCAN+rVV10 without spin, then relaxed each glass's atoms and volume at 0 K. Springs kept the hot anions from pairing. So fast a quench leaves more disorder than a real glass has, and the composition may really crystallise or unmix.", "cells": 6, "density": {"method": "The volume that VASP's r²SCAN+rVV10 gave after the learned potential's quench.", "known_error": "It was 4% from the measured density (root mean square) in 45 oxide glasses and dense films.", "g_per_cm3": 2.9}, "thermal_conductivity": {"method": "Calculated by the harmonic theory of Allen and Feldman, in r²SCAN+rVV10 without spin, by our plane-wave PAW DFT code. That relaxed each cell's atoms again at its volume, to 0.003 eV/Å, and found its force constants by perturbation theory, at 500 eV and Γ. They were interpolated to 4×4×4 wavevectors, with the long-ranged forces of the Born charges. A mode's diffusivity sums its couplings to the others by the heat flux, and we gave that sum's delta function a Gaussian's standard deviation of 1.4 to 1.5 meV, which is four spacings of the lower half of the modes. The modes have Bose–Einstein statistics, and the structure is frozen at every temperature. Anharmonicity, the long free paths of sound waves, any electrons' heat and a film's interfaces are left out.", "known_error": "It usually reads low, and it failed its check on films. For about 55 bulk oxide glasses at room temperature, it gave a median 0.8 of the measured value, and 0.65 to 1.1 for eight in ten. About a quarter of those were measured as diffusivities, which we multiplied by our own heat capacities. For 19 oxide and nitride films the median was 0.8 too, but that range was 0.5 to 1.6, and it predicted the changes between one laboratory's films no better than assuming none. In–Zn and In–Ga–Zn oxides read 0.45 to 0.75, and no oxide of Hf or Zr could be checked. Other temperatures are nearly unchecked, and the cold values can be much lower still, as Si₃N₄'s was at 100 K.", "numerical_tests": "In tests on three to fourteen oxide cells each, other k-points, a higher cutoff or HSE06 moved the value at 300 K by under 2%. Twice the atoms moved Al₂O₃'s by 2%, and SiO₂'s by −1 ± 8%. VASP's force constants, with our own sum, agreed within 3% in two cells.", "cautions": ["Some of these results are doubtful; see the notes after them."], "at_300_k_w_per_m_k": 1.23, "its_standard_error_over_the_cells": 0.02, "by_cell_at_300_k_w_per_m_k": {"1": 1.27, "2": 1.25, "3": 1.23, "4": 1.21, "5": 1.14, "6": 1.3}, "thermal_diffusivity_at_300_k_mm2_per_s": 0.533, "by_temperature_w_per_m_k": {"100 K": 0.542, "150 K": 0.81, "200 K": 1.0, "250 K": 1.14, "300 K": 1.23, "400 K": 1.36, "500 K": 1.43, "600 K": 1.47}, "notes_on_the_results": {"cautions": ["In cell 4, some interpolated modes away from Γ are imaginary, and are left out.", "In cell 4, halving or doubling the Gaussian changes the value at 100 K by 15%."]}}, "minimum_thermal_conductivity": {"method": "Cahill and Pohl's formula, for comparison, with the speeds of sound from Voigt's averages of VASP's r²SCAN+rVV10 elastic constants. For those a learned potential proposed how the ions follow a strain.", "known_error": "For about 75 oxides and nitrides, the value at 300 K was a median 1.0 times the measured one, and 0.7 to 1.6 for eight in ten. Such cells' Young's moduli average about a fifth under the measured ones, so the speeds are probably a tenth low.", "longitudinal_and_transverse_speeds_km_per_s": [7.11, 3.83], "at_300_k_w_per_m_k": 1.3, "at_high_temperature_w_per_m_k": 1.6}, "thermodynamics": {"method": "Our harmonic sums over the same r²SCAN+rVV10 modes of our DFT code, at constant volume.", "known_error": "They weren't checked against measurements. They leave out anharmonicity, expansion, the glass transition and the configurational entropy.", "heat_capacity_j_per_g_k": {"100 K": 0.257, "150 K": 0.433, "200 K": 0.582, "250 K": 0.702, "300 K": 0.799, "400 K": 0.935, "500 K": 1.02, "600 K": 1.08}, "vibrational_entropy_at_300_k_j_per_k_and_mole_of_atoms": 14.3, "zero_point_energy_mev_per_atom": 91.0}, "vibrations": {"method": "Our sums over the same harmonic r²SCAN+rVV10 modes and Allen–Feldman diffusivities of our DFT code, with the cells pooled. A participation ratio is 1 where all atoms share a mode's energy equally.", "known_error": "They weren't checked against measurements. In four cells of various glasses, VASP's wavenumbers agreed within about 5 cm⁻¹ (root mean square). So small a cell describes the lowest band poorly, and overstates a localised mode's participation ratio.", "columns": ["per cent of the modes", "their mean diffusivity in mm²/s", "per cent of the conductivity at 300 K", "their mean participation ratio at Γ", "per cent of the infrared intensity at Γ, by the Born charges of every cell"], "by_wavenumber_per_cm": {"0 to 100": [3.6, 1.137, 11.6, 0.37, 0.6], "100 to 200": [12.2, 0.735, 24.9, 0.48, 2.2], "200 to 300": [15.0, 0.62, 23.9, 0.46, 5.0], "300 to 400": [14.5, 0.519, 17.4, 0.48, 9.0], "400 to 500": [12.6, 0.423, 10.7, 0.47, 11.6], "500 to 600": [9.9, 0.318, 5.3, 0.39, 10.4], "600 to 700": [8.5, 0.259, 3.0, 0.31, 11.1], "700 to 800": [6.3, 0.177, 1.2, 0.21, 10.3], "800 to 900": [5.4, 0.144, 0.7, 0.13, 13.0], "900 to 1000": [6.4, 0.188, 0.8, 0.15, 15.5], "1000 to 1100": [4.0, 0.202, 0.4, 0.1, 7.4], "1100 to 1200": [1.5, 0.109, 0.1, 0.04, 3.7], "1200 to 1300": [0.1, 0.149, 0.0, 0.02, 0.2]}}, "dielectric_response": {"method": "Perturbation theory in r²SCAN+rVV10 by our DFT code, on a shifted 2×2×2 mesh, with the ions' part from the harmonic modes at Γ. One soft mode can dominate that part in a cell, so these are medians over every cell.", "known_error": "These weren't themselves checked against measurements. In 356 oxide cells both constants were a median 2% above those of a method in VASP, whose static constant erred by about 25% against measured oxides. That one was 1.6 to 1.8 times too high for five of nine films with much La or Zr, and only 0.4 to 0.6 of the four highest measured constants, those of Nb₂O₅, SrTa₂O₆, LaLuO₃ and a bismuth borate.", "electronic_dielectric_constant": 2.63, "static_dielectric_constant": 8.2, "mean_born_charges_e": {"Al": 2.71, "Mg": 2.05, "O": -1.75, "Si": 3.05}}, "run_times": ["r²SCAN+rVV10 relaxation, perturbation theory with a field and Allen–Feldman sums in our DFT code, 6 runs (97 to 102 atoms): 325 to 712 s each on 16 vCPUs (AMD EPYC, Intel Xeon)."]}